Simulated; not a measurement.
{"formula": "Sr2MgRh2", "space_group": "P4/mbm", "property": "Bader charges", "method": {"name": "r²SCAN, with Bader's analysis of the density", "program": "our DFT code", "known_error": "In our tests on over 100 crystals, our DFT code's and VASP's mean charges of an element differed by 0.01 e in the median, and by about 0.3 e at most, in perchlorates, where our DFT code's match a calculation with all the electrons."}, "notes": ["A Bader charge is not an oxidation state: in a salt it's usually smaller, and in an alloy it also counts how the atoms share the space.", "Our own script averages the atoms' charges, and gives any maximum of the density on a bond between two like atoms of a non-metal or metalloid to those atoms.", "Electrons between the atoms, as in an electride, count as an atom's unless the density has a maximum there."], "values": {"mean_charges_e": {"Sr": 1.22, "Mg": 1.16, "Rh": -1.8}, "mean_basin_volumes_Å3": {"Sr": 19.6, "Mg": 12.2, "Rh": 34.3}}, "structure": {"cell": {"a": 7.219, "c": 4.611}, "sites": [["Sr", "4g", 0.1727, 0.6727, 0], ["Mg", "2b", 0, 0, 0.5], ["Rh", "4h", 0.3728, 0.8728, 0.5]], "relaxed_in": "r²SCAN", "starting_structure": "a calculated one from the Alexandria database"}, "ground_state": {"method": "r²SCAN", "program": "our DFT code", "energy_above_hull_meV_per_atom": 91, "magnetic_order": "none"}, "notes_on_the_results": {"notes": ["The remaining notes are on the crystal's structure and ground state.", "Another structure of this formula, one from Alexandria in space group Immm, lies 82 meV per atom below the crystal."]}, "run_times": {"this_property": ["Our DFT code, r²SCAN single point with Bader charges (10 atoms, 350 k-points): 46 s on 4 vCPUs (Intel Xeon)."]}}